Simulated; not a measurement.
{"formula": "Na2BaRuF8", "space_group": "P2/m", "property": "band gap", "method": {"name": "HSE06, without phonons or spin–orbit coupling", "program": "dft", "known_error": "In our one test on a magnet of a 4d or 5d metal HSE06's gap was about 2 eV wider than the measured one, and in 44 magnetic insulators of 3d metals it missed by 0.7 eV on average."}, "notes": ["Whether the gap is direct is judged in the zone of the magnetic cell, which is twice as large as the crystal's primitive cell and folds its bands.", "Excitations within a partly filled d shell can absorb light far below this gap.", "The remaining notes are on the crystal's structure and ground state.", "r²SCAN can choose the wrong magnetic order, or give one to a crystal that really has none."], "caution": "The crystal's structure or ground state is in some doubt; see the notes after the results.", "structure": {"cell": {"a": 4.493, "b": 7.572, "c": 5.458, "beta": 90.29}, "sites": [["Na", "2i", 0, 0.2461, 0], ["Ba", "1g", 0.5, 0, 0.5], ["Ru", "1h", 0.5, 0.5, 0.5], ["F", "2m", 0.0295, 0, 0.7587], ["F", "2n", 0.171, 0.5, 0.7134], ["F", "4o", 0.3542, 0.3109, 0.2872]], "relaxed_in": "r²SCAN", "starting_structure": "a calculated one from the Alexandria database"}, "values": {"band_gap_eV": 2.72, "gap_type": "direct", "least_direct_gap_eV": 2.72}, "ground_state": {"method": "r²SCAN", "program": "dft", "energy_above_hull_meV_per_atom": 73, "band_gap_eV": 0.88, "magnetic_order": "antiferromagnetic", "kind_of_order_is_decided_in_this_method": false}, "notes_on_the_results": {"notes": ["The remaining notes are on the crystal's structure and ground state.", "The magnetic order is undecided, since the lowest states are too close to rank with confidence.", "The gap depends on the order: in r²SCAN and on the same k-points, another state, with a net moment of 2.0 μB per formula unit, has a gap that is 0.07 eV narrower.", "The ground state leaves out spin–orbit coupling, which is strong on Ru, and can change or remove the moments, and with them the order and any gap."]}, "run_times": {"this_property": ["HSE06 single point with band energies (24 atoms, 3×3×3 k-mesh, bands at 8 k-points, spin-polarised): 77 s on 16 vCPUs (Intel Xeon)."]}}